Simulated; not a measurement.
{"property": "energy of a planar fault", "host": "Au", "host_structure": "fcc", "fault": "coherent twin boundary on (1 1 1)", "condition": "−2% of biaxial strain", "series": ["The coherent twin boundary on (1 1 1) in fcc Au, by biaxial strain"], "definition": "The energy is the excess over the perfect crystal, for each unit of the fault's area. A negative energy means that the faulted crystal lies below the perfect one. The strain lies in the fault's plane, and the crystal is free along the normal.", "method": "r²SCAN, with plane waves and PAW, in a periodic cell of 14 atoms with no vacuum, and two boundaries in its 34 Å. The stacking defines the structure, so none was searched for. The atoms and the cell relaxed along the normal, keeping the threefold symmetry. The plane waves faded out smoothly about a cutoff of 420 eV, with Gaussian smearing of 0.2 eV, and energies are taken to zero width. It was relaxed on 21×21×2 k-points, and its energy is on 39×39×4. The DFT code's search for lower electronic states ran on each final structure, on the coarser mesh, and included magnetic ones. PBEsol, RPBE and LDA repeated it as single points on r²SCAN's structures, at 330, 330 and 330 eV. The structures were scaled by 0.990 for PBEsol, 1.018 for RPBE and 0.981 for LDA, which brings the pure host to that functional's own volume. There is no spin–orbit coupling, and no vibration or temperature. Neighbours are listed out to 3.56 Å, or to 1.22 times the nearest one's distance if that is more.", "known_errors": "Against measured intrinsic faults in eight fcc metals, three of them from compilations, the median error was 7% (11 mJ/m²) in r²SCAN, 9% in PBEsol and 21% in RPBE. Other stackings weren't checked, nor any hcp metal but Co. Cells half as long again moved 14 faults' energies by 1.2 mJ/m² (0.5%) on average, and at most by 9 (2.5%). A metal's expansion is an estimate, corrected by the finer mesh's stress and a guessed stiffness, and can differ by 0.05 Å from its relaxed structure's. The effect of strain or of carriers hasn't been checked against measurements.", "fault_energy_mJ_per_m2": {"r2SCAN": 2.7, "PBEsol": 1.0, "RPBE": 2.6, "LDA": -0.7}, "agreement": "A method is within 2 of zero, so the sign is unsure. They span 3.4, or 194% of their mean size.", "at_the_fault_r2SCAN": {"energy_for_each_cell_of_the_plane_meV": 1.2, "area_of_that_cell_ang2": 7.07, "on_the_coarser_mesh_mJ_per_m2": -4.9, "expansion_along_the_normal_ang": 0.01, "layers_by_cubic_or_hexagonal_stacking": "ccchcccccchccc", "nearest_inequivalent_atoms": [{"element": "Au", "height_ang": -4.91, "stacking": "cubic", "neighbours_ang": "6 Au at 2.858, 6 Au at 2.957", "bader_charge_e": 0.0}, {"element": "Au", "height_ang": -2.46, "stacking": "cubic", "neighbours_ang": "6 Au at 2.858, 3 Au at 2.956, 3 Au at 2.962", "bader_charge_e": 0.0}, {"element": "Au", "height_ang": 0.0, "stacking": "hexagonal", "neighbours_ang": "6 Au at 2.858, 6 Au at 2.962", "bader_charge_e": 0.0}]}, "perfect_crystal_r2SCAN": {"space_group": "Fm-3m (225)", "unstrained_cell_to_which_the_indices_refer": {"a_ang": 4.124, "b_ang": 4.124, "c_ang": 4.124, "alpha": 90.0, "beta": 90.0, "gamma": 90.0}, "bulk_modulus_at_fixed_shape_and_sites_GPa": 154, "stress_xx_yy_zz_GPa_tension_positive": [-3.2, -3.2, 0.0], "atoms": [{"element": "Au", "neighbours_ang": "6 Au at 2.858, 6 Au at 2.957", "bader_charge_e": 0.0}]}, "structure_r2SCAN": {"space_group": "P6_3/mmc (194)", "cell_ang": [[2.858, 0.0, 0.0], [1.429, 2.475, 0.0], [0.0, 0.0, 34.369]], "atoms_ang": ["Au 0.000 0.000 -0.009", "Au 2.858 1.650 2.445", "Au 1.429 0.825 4.897", "Au 0.000 0.000 7.356", "Au 1.429 0.825 9.816", "Au 2.858 1.650 12.268", "Au 0.000 0.000 14.721", "Au 1.429 0.825 17.175", "Au 2.858 1.650 19.629", "Au 0.000 0.000 22.081", "Au 1.429 0.825 24.541", "Au 0.000 0.000 27.000", "Au 2.858 1.650 29.452", "Au 1.429 0.825 31.906"]}, "run_times": ["r²SCAN relaxation of the perfect crystal, in the DFT code (1 atoms): 12 s on 8 vCPUs (AMD EPYC).", "r²SCAN relaxation of a fault, with single points of it and of the perfect crystal, in the DFT code, in which at least one calculation stopped for want of memory (14 atoms): 1,284 s on 16 vCPUs (Intel Xeon).", "PBEsol search for the perfect crystal's volume, in the DFT code (1 atoms): 5 s on 8 vCPUs (AMD EPYC).", "PBEsol single points on r²SCAN's structures, in the DFT code (14 atoms): 330 s on 16 vCPUs (Intel Xeon).", "RPBE search for the perfect crystal's volume, in the DFT code (1 atoms): 5 s on 8 vCPUs (AMD EPYC).", "RPBE single points on r²SCAN's structures, in the DFT code (14 atoms): 255 s on 16 vCPUs (Intel Xeon).", "LDA search for the perfect crystal's volume, in the DFT code (1 atoms): 4 s on 8 vCPUs (AMD EPYC).", "LDA single points on r²SCAN's structures, in the DFT code (14 atoms): 443 s on 16 vCPUs (Intel Xeon)."]}